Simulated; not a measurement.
{"formula": "BaAg2Al", "space_group": "R-3m", "property": "electric field gradients and quadrupole couplings", "method": {"name": "r²SCAN", "program": "dft", "known_error": "In our tests on 74 crystals, 83 quadrupole couplings of various elements lay typically 10% from the measured ones, and within 25% four times in five, though small ones can be far off."}, "notes": ["The gradients are for atoms at rest. Vzz is the tensor's principal value of largest size. A coupling is the size of eQVzz/h, for the isotope's tabulated quadrupole moment Q (Stone, IAEA, INDC(NDS)-0833, 2021)."], "caution": "Some of these results are doubtful; see the notes after them.", "structure": {"cell": {"a": 4.62, "c": 17.464}, "sites": [["Ba", "3a", 0, 0, 0], ["Ag", "6c", 0, 0, 0.1939], ["Al", "3b", 0, 0, 0.5]], "relaxed_in": "r²SCAN", "starting_structure": "a calculated one from the Alexandria database"}, "values": {"sites": {"Ba": {"Vzz_1e21_V_per_m2": -12.3, "asymmetry": 0.0, "isotope": "137Ba", "quadrupole_coupling_size_MHz": 70.1, "highest_NQR_line_MHz": 35.0}, "Ag": {"Vzz_1e21_V_per_m2": 12.4, "asymmetry": 0.0}, "Al": {"Vzz_1e21_V_per_m2": 2.09, "asymmetry": 0.0, "Vzz_axis": "along c", "isotope": "27Al", "quadrupole_coupling_size_MHz": 7.42, "highest_NQR_line_MHz": 2.23}}}, "ground_state": {"method": "r²SCAN", "program": "dft", "energy_above_hull_meV_per_atom": 43, "magnetic_order": "none"}, "notes_on_the_results": {"notes": ["At Al, a coarser mesh of k-points changes the gradient by 7%.", "By Löwdin's projections, Al's p orbital along the axis of Vzz holds 0.87 electrons, and the two across it 0.93 each on average. These counts move charge from anions to cations, so they compare only between sites with like neighbours, and to about 0.03 electron. In our tests an imbalance of under 0.2 electron followed the gradient poorly.", "At Ba and Ag, a coarser mesh of k-points may change the gradient by up to a quarter, or by 0.04 × 10²¹ V/m² where it is small."]}, "run_times": {"this_property": ["r²SCAN single point with electric field gradients, 2 runs (4 atoms): 9 s (4,500 k-points) and 16 s (10,976 k-points) on 16 vCPUs (AMD EPYC).", "r²SCAN single point (4 atoms, 1,960 k-points): 21 s on 4 vCPUs (AMD EPYC).", "Together these used 8.1 vCPU-minutes."]}}